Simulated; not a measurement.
{"material": "amorphous SiO₂/largely crystalline HfO₂ with an oxide layer of 75% Ga and 25% La", "family": "dipole layers between amorphous silica and largely crystalline hafnia", "design": {"dopant": "Ga", "codopant": "La", "share": 25}, "added_cations_1e14_per_cm2": {"Ga": 5.44, "La": 1.81}, "method": "Learned potentials made this structure. NEP89 quenched the two films, and PET-MAD relaxed them, and then, with every mass set to 25 u, melted the middle of the stack at 5000 K, held it at 3200 K for 4.5 ps, cooled it to 1400 K in 9 ps and then to 100 K, and relaxed it. r²SCAN at 500 eV (PAW, Γ point, dipole correction) then relaxed it for up to 12 steps, towards 0.12 eV/Å. Atoms tagged 0 stayed where the potentials put them, and those tagged 2 moved as one body. The undoped stacks' and crystalline oxides' values were calculated beforehand in the DFT code, with the same PAW files. A threshold shift is the vacuum step of a blank, which is the same stack with a layer of HfO₂, less this stack's.", "check_against_measurements": "This method missed its check: for six elements, differences between mean shifts were 0.32 V off, where 0.25 was allowed and predicting no change gives 0.44. That supports a large change's direction, and not its size. The other quantities are unchecked. No measured shift was compared for Ga.", "limits": "There is no silicon channel, gate metal or fixed charge, and the layer was put at the interface by hand. The potentials have no explicit long-range electrostatics. PET-MAD's energies favour large dipoles more than r²SCAN's do, so it probably exaggerates differences between layers. The slab's free faces can set its gap. The melt's height is fixed by an assumed volume for each oxide, which the added thickness mostly repeats.", "note": "This is one small glass. Its step scatters from glass to glass by 0.6 to 1.2 V, depending on the layer, so only the mean of many is a prediction. A state's shares are as the DFT code divides it among the atoms, and another division would give other shares.", "zero_of_the_shifts": "The blank only adds HfO₂ to HfO₂, which should shift nothing, yet its vacuum step lies 0.26 ± 0.05 V from that of the stack with no layer, for an unknown cause. So the zero of these shifts is unsure by about that much, and those from the blank were mostly more negative than the measured ones. This layer's mean shift is negative from the blank and positive from the stack with no layer, so the calculation doesn't show which way it moves a threshold.", "threshold_shift_of_all_cells_V": {"mean": -0.151, "standard_error": 0.07, "cells": 128, "mean_from_the_stack_with_no_layer": 0.114}, "r2SCAN": {"vacuum_step_hafnia_less_silica_eV": -2.155, "slab_gap_eV": 3.619, "highest_filled_state_shares": {"Si": 0.04, "O": 0.95, "Hf": 0.01, "Ga": 0.0, "La": 0.0}, "lowest_empty_state_shares": {"Si": 0.01, "O": 0.47, "Hf": 0.41, "Ga": 0.11, "La": 0.01}, "threshold_shift_V": 0.238, "largest_force_left_eV_per_angstrom": 0.114, "dopants": {"Ga": {"effective_coordination_number": 4.0, "oxygen_bond_angstrom": 1.88, "share_of_its_oxygens_on_Si": 0.23, "share_of_its_oxygens_on_Hf": 0.73}, "La": {"effective_coordination_number": 4.13, "oxygen_bond_angstrom": 2.383, "share_of_its_oxygens_on_Si": 0.55, "share_of_its_oxygens_on_Hf": 0.36}}, "Si_O_Si_bridges": 42, "oxygens_on_one_Si": 12, "O_O_bonds": 0}, "structure_from_the_learned_potentials": {"cell_angstrom": [10.5, 10.5, 29.0], "elements": "Si Si O O Si O Si O O O O O Si O O O Si O O O O Si O O Si O O O O O Si O O O O O O Si O O Si O O O Si O O O O O O Si O Si O O O Si O Si Si O Si Si Si Si Si O Si O Si O O O O Hf O Hf O O Hf O O Hf Hf Hf O Hf Hf O Hf O O O O O O O O Hf Hf O O O Hf Hf O Hf O O O O O Hf O O Hf Hf O O O Hf O O O O O Hf O O O Hf Hf O O O O Hf Hf Hf O O O O O Ga Ga O Ga Ga O O O O Ga O O O La Ga La O O O", "tags": "11101100101010010100111100111001100011101110011100100000011110100000011022212222111112112111122221212221221222112112221111211121112221221121212111111111111111111111", "positions_angstrom": [[9.812, 7.464, 11.781], [0.133, 4.767, 11.275], [9.395, 7.643, 10.198], [8.092, 8.083, 7.866], [0.198, 2.769, 9.155], [8.796, 7.015, 12.927], [3.524, 4.917, 7.891], [3.116, 3.634, 6.947], [5.738, 2.39, 14.945], [4.098, 6.416, 5.4], [3.953, 3.299, 11.541], [0.769, 2.7, 5.97], [2.206, 1.144, 14.582], [2.774, 8.664, 6.369], [2.64, 6.227, 7.532], [7.721, 1.854, 9.719], [5.498, 5.743, 6.032], [0.471, 4.238, 9.798], [1.29, 6.825, 5.444], [4.812, 10.078, 5.964], [4.88, 8.05, 9.948], [4.792, 3.563, 10.164], [0.565, 6.328, 11.631], [5.522, 10.485, 10.36], [6.309, 0.128, 6.158], [5.06, 5.32, 7.538], [6.195, 8.817, 12.17], [4.586, 6.749, 12.286], [3.672, 4.525, 9.442], [6.863, 2.955, 7.601], [2.055, 2.389, 6.926], [5.132, 2.256, 9.272], [3.066, 9.514, 10.996], [10.346, 6.828, 7.785], [1.585, 2.335, 8.485], [8.13, 5.674, 8.879], [8.621, 2.357, 12.179], [8.72, 1.41, 10.904], [1.49, 6.464, 18.966], [6.619, 6.899, 5.976], [5.148, 1.172, 15.785], [10.193, 1.642, 10.211], [6.914, 6.594, 10.985], [3.594, 10.123, 8.399], [2.75, 7.057, 6.138], [8.949, 4.84, 11.247], [6.29, 4.232, 10.404], [8.15, 10.399, 11.228], [6.418, 1.572, 5.398], [9.166, 7.465, 5.544], [6.13, 10.35, 15.673], [3.431, 10.082, 6.792], [10.021, 4.987, 6.033], [7.791, 7.989, 6.258], [2.642, 0.963, 6.428], [6.151, 4.342, 5.424], [6.517, 0.387, 7.743], [5.659, 7.532, 11.304], [0.146, 8.7, 12.482], [4.221, 9.596, 9.861], [2.729, 3.474, 12.628], [9.66, 3.036, 7.954], [7.57, 5.242, 10.377], [9.029, 7.041, 8.705], [10.364, 6.546, 6.174], [6.956, 3.012, 5.968], [6.589, 1.735, 8.628], [8.534, 3.008, 5.571], [9.867, 3.431, 6.379], [8.607, 3.823, 14.978], [6.543, 10.341, 11.661], [7.341, 9.453, 5.705], [5.918, 7.381, 23.595], [8.311, 9.13, 21.588], [3.111, 0.38, 23.543], [3.226, 5.42, 19.346], [5.589, 2.131, 21.784], [9.728, 0.377, 22.074], [5.918, 0.382, 23.596], [3.061, 9.132, 21.586], [7.3, 2.589, 13.682], [8.156, 9.345, 17.914], [9.685, 3.607, 19.954], [8.021, 10.414, 16.142], [8.568, 2.05, 19.341], [7.062, 9.13, 23.173], [6.944, 0.826, 19.717], [2.248, 1.804, 19.701], [4.476, 7.381, 22.069], [10.313, 6.157, 16.766], [5.435, 2.11, 19.171], [6.508, 4.528, 13.386], [7.008, 3.466, 19.197], [5.589, 5.63, 21.783], [3.06, 2.132, 21.586], [0.669, 0.378, 23.599], [3.06, 5.634, 21.587], [1.454, 7.655, 14.87], [8.359, 3.882, 23.548], [6.906, 5.606, 19.181], [1.814, 5.628, 23.174], [5.918, 3.882, 23.597], [0.339, 9.13, 21.786], [7.129, 6.766, 17.227], [7.063, 5.63, 23.174], [1.814, 2.129, 23.174], [2.594, 1.993, 13.265], [7.063, 2.13, 23.174], [0.668, 3.879, 23.602], [3.109, 3.881, 23.542], [5.333, 1.625, 17.339], [5.368, 6.415, 15.119], [8.31, 2.132, 21.589], [1.65, 7.074, 16.788], [5.49, 9.284, 18.739], [3.11, 7.381, 23.545], [9.726, 7.378, 22.074], [4.477, 3.882, 22.07], [3.588, 0.825, 15.409], [4.358, 3.711, 19.964], [1.842, 10.266, 19.328], [0.19, 4.863, 18.67], [0.338, 5.629, 21.787], [4.096, 0.671, 19.929], [9.559, 8.027, 19.711], [6.816, 7.33, 20.033], [0.338, 2.129, 21.789], [9.118, 7.503, 17.718], [9.755, 0.439, 19.912], [8.684, 1.527, 17.361], [0.67, 7.379, 23.598], [1.815, 9.128, 23.173], [9.726, 3.878, 22.075], [2.834, 2.16, 17.922], [8.359, 7.381, 23.548], [8.36, 0.379, 23.546], [3.97, 7.291, 20.014], [3.652, 9.038, 19.161], [4.478, 0.382, 22.071], [7.234, 9.224, 19.693], [5.588, 9.132, 21.783], [9.113, 8.81, 15.434], [8.31, 5.633, 21.589], [3.56, 7.854, 17.354], [5.04, 5.575, 18.244], [1.933, 3.266, 16.79], [9.567, 2.57, 15.929], [3.238, 4.625, 13.662], [5.186, 6.85, 16.883], [0.222, 9.419, 19.297], [6.336, 1.003, 12.734], [1.447, 10.269, 14.223], [1.756, 3.874, 19.63], [1.178, 3.898, 12.196], [0.143, 8.944, 14.404], [0.093, 3.404, 17.3], [8.852, 5.741, 18.775], [2.413, 5.028, 17.125], [2.48, 8.094, 12.56], [4.889, 5.384, 13.625], [7.88, 5.989, 14.677], [8.69, 1.255, 14.817], [1.221, 2.148, 15.47], [0.478, 8.596, 17.562]]}, "structure_after_r2SCAN": {"cell_angstrom": [10.5, 10.5, 29.0], "elements": "Si Si O O Si O Si O O O O O Si O O O Si O O O O Si O O Si O O O O O Si O O O O O O Si O O Si O O O Si O O O O O O Si O Si O O O Si O Si Si O Si Si Si Si Si O Si O Si O O O O Hf O Hf O O Hf O O Hf Hf Hf O Hf Hf O Hf O O O O O O O O Hf Hf O O O Hf Hf O Hf O O O O O Hf O O Hf Hf O O O Hf O O O O O Hf O O O Hf Hf O O O O Hf Hf Hf O O O O O Ga Ga O Ga Ga O O O O Ga O O O La Ga La O O O", "tags": "11101100101010010100111100111001100011101110011100100000011110100000011022212222111112112111122221212221221222112112221111211121112221221121212111111111111111111111", "positions_angstrom": [[9.781, 7.468, 11.727], [0.082, 4.762, 11.259], [9.354, 7.664, 10.171], [8.092, 8.083, 7.866], [0.192, 2.75, 9.149], [8.79, 7.071, 12.909], [3.524, 4.917, 7.891], [3.116, 3.634, 6.947], [5.595, 2.367, 14.708], [4.098, 6.416, 5.4], [3.93, 3.292, 11.515], [0.769, 2.7, 5.97], [2.051, 1.111, 14.408], [2.774, 8.664, 6.369], [2.64, 6.227, 7.532], [7.724, 1.831, 9.712], [5.498, 5.743, 6.032], [0.432, 4.224, 9.792], [1.29, 6.825, 5.444], [4.812, 10.078, 5.964], [4.829, 8.037, 9.896], [4.774, 3.55, 10.14], [0.511, 6.324, 11.59], [5.574, 10.443, 10.262], [6.309, 0.128, 6.158], [5.06, 5.32, 7.538], [6.149, 8.794, 12.116], [4.487, 6.732, 12.202], [3.66, 4.531, 9.441], [6.863, 2.955, 7.601], [2.055, 2.389, 6.926], [5.122, 2.24, 9.262], [3.106, 9.594, 10.983], [10.346, 6.828, 7.785], [1.585, 2.335, 8.485], [8.13, 5.674, 8.879], [8.63, 2.34, 12.12], [8.738, 1.363, 10.869], [1.135, 6.428, 18.728], [6.619, 6.899, 5.976], [5.003, 1.134, 15.522], [10.207, 1.591, 10.176], [6.857, 6.583, 10.955], [3.594, 10.123, 8.399], [2.75, 7.057, 6.138], [8.9, 4.84, 11.247], [6.273, 4.208, 10.381], [8.171, 10.349, 11.196], [6.418, 1.572, 5.398], [9.166, 7.465, 5.544], [5.941, 10.288, 15.374], [3.431, 10.082, 6.792], [10.021, 4.987, 6.033], [7.791, 7.989, 6.258], [2.642, 0.963, 6.428], [6.151, 4.342, 5.424], [6.517, 0.387, 7.743], [5.591, 7.512, 11.252], [0.095, 8.753, 12.331], [4.233, 9.602, 9.827], [2.665, 3.414, 12.56], [9.66, 3.036, 7.954], [7.536, 5.236, 10.355], [9.029, 7.041, 8.705], [10.364, 6.546, 6.174], [6.956, 3.012, 5.968], [6.589, 1.735, 8.628], [8.534, 3.008, 5.571], [9.867, 3.431, 6.379], [8.466, 3.795, 14.851], [6.553, 10.297, 11.576], [7.341, 9.453, 5.705], [5.519, 7.4, 23.342], [7.911, 9.149, 21.334], [2.711, 0.399, 23.289], [2.901, 5.459, 19.097], [5.19, 2.15, 21.53], [9.328, 0.396, 21.82], [5.518, 0.4, 23.342], [2.662, 9.151, 21.332], [7.207, 2.614, 13.518], [7.85, 9.358, 17.702], [9.317, 3.591, 19.695], [7.81, 10.406, 15.916], [8.164, 2.059, 19.104], [6.662, 9.149, 22.919], [6.534, 0.85, 19.48], [1.941, 1.881, 19.428], [4.077, 7.4, 21.815], [9.99, 6.152, 16.537], [5.041, 2.154, 18.867], [6.418, 4.55, 13.26], [6.63, 3.485, 18.948], [5.19, 5.649, 21.53], [2.661, 2.151, 21.332], [0.269, 0.396, 23.345], [2.661, 5.653, 21.333], [1.21, 7.62, 14.669], [7.959, 3.901, 23.294], [6.616, 5.642, 19.007], [1.414, 5.647, 22.92], [5.518, 3.901, 23.343], [-0.061, 9.148, 21.532], [6.855, 6.792, 17.081], [6.664, 5.649, 22.92], [1.414, 2.148, 22.92], [2.466, 1.89, 13.063], [6.663, 2.149, 22.92], [0.269, 3.898, 23.348], [2.71, 3.9, 23.288], [5.217, 1.557, 17.072], [5.196, 6.43, 14.966], [7.911, 2.151, 21.335], [1.352, 7.05, 16.565], [5.121, 9.272, 18.459], [2.711, 7.4, 23.291], [9.326, 7.397, 21.82], [4.078, 3.901, 21.816], [3.432, 0.788, 15.224], [3.972, 3.734, 19.735], [1.471, 10.377, 19.04], [-0.146, 4.839, 18.434], [-0.061, 5.648, 21.533], [3.751, 0.689, 19.682], [9.273, 8.044, 19.504], [6.46, 7.375, 19.833], [-0.062, 2.148, 21.535], [8.841, 7.526, 17.542], [9.343, 0.432, 19.683], [8.47, 1.527, 17.16], [0.27, 7.398, 23.345], [1.415, 9.146, 22.919], [9.327, 3.897, 21.821], [2.766, 2.287, 17.729], [7.96, 7.4, 23.294], [7.96, 0.398, 23.292], [3.581, 7.341, 19.764], [3.286, 9.075, 18.885], [4.078, 0.401, 21.817], [6.845, 9.27, 19.435], [5.189, 9.15, 21.529], [8.912, 8.809, 15.28], [7.911, 5.652, 21.335], [3.239, 7.851, 17.12], [4.744, 5.619, 18.065], [1.795, 3.315, 16.549], [9.438, 2.514, 15.741], [3.184, 4.476, 13.678], [4.921, 6.873, 16.699], [-0.123, 9.478, 19.053], [6.31, 0.995, 12.594], [1.271, 10.238, 14.141], [1.412, 3.886, 19.402], [1.124, 3.902, 12.182], [-0.073, 8.935, 14.219], [-0.043, 3.358, 17.09], [8.555, 5.766, 18.586], [2.194, 5.084, 16.888], [2.444, 8.202, 12.508], [4.77, 5.341, 13.516], [7.769, 5.977, 14.583], [8.577, 1.219, 14.635], [1.098, 2.158, 15.266], [0.226, 8.593, 17.373]]}, "run_times": ["melt and quench of 2 cells with the learned potential PET-MAD, 64 runs (164 atoms): 2,254 to 5,695 s each on 4 vCPUs (AMD EPYC, Intel Xeon).", "r²SCAN relaxation, 128 runs (164 atoms): 129 to 1,368 s each on 16 vCPUs (AMD EPYC, Intel Xeon).", "HSE06 single point, 4 runs (164 atoms): 398 to 776 s each on 16 vCPUs (AMD EPYC)."]}